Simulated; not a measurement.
{"formula": "YMgAg", "space_group": "Pnma", "property": "electric field gradients and quadrupole couplings", "method": {"name": "r²SCAN", "program": "dft", "known_error": "In our tests on 74 crystals, 83 quadrupole couplings of various elements lay typically 10% from the measured ones, and within 25% four times in five, though small ones can be far off."}, "notes": ["The gradients are for atoms at rest. Vzz is the tensor's principal value of largest size. A coupling is the size of eQVzz/h, for the isotope's tabulated quadrupole moment Q (Stone, IAEA, INDC(NDS)-0833, 2021)."], "caution": "Some of these results are doubtful; see the notes after them.", "values": {"sites": {"Y": {"Vzz_1e21_V_per_m2": 4.76, "asymmetry": 0.0}, "Mg": {"Vzz_1e21_V_per_m2": 0.64, "asymmetry": 0.49, "Vzz_axis": "at 35° to its shortest bond (to Ag)", "isotope": "25Mg", "quadrupole_coupling_size_MHz": 3.07, "highest_NQR_line_MHz": 0.884}, "Ag": {"Vzz_1e21_V_per_m2": 10.0, "asymmetry": 0.62}}}, "structure": {"cell": {"a": 7.121, "b": 4.675, "c": 8.428}, "sites": [["Y", "4c", 0.037, 0.25, 0.1763], ["Mg", "4c", 0.1412, 0.25, 0.5569], ["Ag", "4c", 0.2575, 0.25, 0.8743]], "relaxed_in": "r²SCAN", "starting_structure": "a calculated one from the Alexandria database"}, "ground_state": {"method": "r²SCAN", "program": "dft", "energy_above_hull_meV_per_atom": 25, "magnetic_order": "none"}, "notes_on_the_results": {"notes": ["At Y and Ag, a coarser mesh of k-points may change the gradient by up to a quarter, or by 0.04 × 10²¹ V/m² where it is small.", "The remaining notes are on the crystal's structure and ground state.", "The crystal lies 25 meV per atom above another structure of this formula, a measured one (COD 1509459) in space group P-62m."]}, "run_times": {"this_property": ["r²SCAN single point with electric field gradients, 2 runs (12 atoms): 15 s (320 k-points) and 18 s (672 k-points) on 16 vCPUs (Intel Xeon)."]}}